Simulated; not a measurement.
{"formula": "HgZn2Se3", "space_group": "Cc", "property": "electric field gradients and quadrupole couplings", "method": {"name": "r²SCAN+rVV10", "program": "dft", "known_error": "These runs use's own PAW data, which differ from the ground state's."}, "notes": ["The gradients are for atoms at rest. Vzz is the tensor's principal value of largest size. A coupling is the size of eQVzz/h, for the isotope's tabulated quadrupole moment Q (Stone, IAEA, INDC(NDS)-0833, 2021). A site's number counts its element's sites in the structure's order.", "Spin–orbit coupling is left out, which can move the gradients at and beside Hg. In our tests it moved some heavy elements' by next to nothing, and Bi's in Bi₂Se₃ by over half.", "We haven't compared a gradient at Hg with measurement, so the known error doesn't cover it.", "The remaining notes are on the crystal's structure and ground state.", "Without spin–orbit coupling, a narrow gap in r²SCAN+rVV10 of a compound of Sb, Te, Hg or Tl can be too wide as well as too narrow.", "With spin–orbit coupling a gap in r²SCAN+rVV10 is usually too narrow, so it needn't be nearer the real one than the gap without."], "structure": {"cell": {"a": 7.094, "b": 12.336, "c": 7.075, "beta": 109.1}, "sites": [["Hg", "4a", 0, 0.0876, 0], ["Zn", "4a", 0.0022, 0.4171, 0.0033], ["Zn", "4a", 0.003, 0.2545, 0.5048], ["Se", "4a", 0.1053, 0.4183, 0.3695], ["Se", "4a", 0.1374, 0.263, 0.8719], ["Se", "4a", 0.1402, 0.0945, 0.3959]], "relaxed_in": "r²SCAN+rVV10", "starting_structure": "a calculated one from the Alexandria database"}, "values": {"sites": {"Hg": {"Vzz_1e21_V_per_m2": 3.11, "asymmetry": 0.51, "Vzz_axis": "at 46° to its shortest bond (to Se)", "isotope": "201Hg", "quadrupole_coupling_size_MHz": 29.1, "highest_NQR_line_MHz": 15.2}, "Zn1": {"Vzz_1e21_V_per_m2": -1.02, "asymmetry": 0.12, "isotope": "67Zn", "quadrupole_coupling_size_MHz": 3.01, "highest_NQR_line_MHz": 0.902}, "Zn2": {"Vzz_1e21_V_per_m2": 0.78, "asymmetry": 0.57, "isotope": "67Zn", "quadrupole_coupling_size_MHz": 2.29, "highest_NQR_line_MHz": 0.65}, "Se1": {"Vzz_1e21_V_per_m2": 4.68, "asymmetry": 0.23}, "Se2": {"Vzz_1e21_V_per_m2": 3.67, "asymmetry": 0.51}, "Se3": {"Vzz_1e21_V_per_m2": -3.93, "asymmetry": 0.68}}}, "ground_state": {"method": "r²SCAN+rVV10", "program": "dft", "energy_above_hull_meV_per_atom": 15, "magnetic_order": "none"}, "run_times": {"this_property": ["r²SCAN+rVV10 single point with electric field gradients (12 atoms, 135 k-points): 46 s on 4 vCPUs (Intel Xeon)."]}}